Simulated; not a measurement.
{"formula": "MgCu4ZnGa2", "space_group": "P4/mmm", "property": "plasma frequency and Fermi velocity", "method": {"name": "r²SCAN", "program": "The DFT code and BoltzTraP2 26.3.1", "known_error": "In our tests on 28 metals, its plasma frequencies missed the measured ones by 13% in the median and were mostly too high, most of all in the magnets Fe and FeSn, at 1.7 and 2.6 times the measured."}, "notes": ["BoltzTraP2 interpolated the bands from 450 irreducible k-points. The sums over the Fermi surface are at 300 K, without spin–orbit coupling. The plasma frequency is Drude's, unscreened. All electrons are taken to have one mean free path λ, which isn't calculated. Correlations that make electrons heavier are left out."], "values": {"plasma_frequency_eV": 7.89, "rms_fermi_velocity_1e5_m_per_s": 12.9, "resistivity_times_mean_free_path_1e-16_ohm_m2": 10.4, "lowest_plasma_frequency_eV": 7.44, "highest_plasma_frequency_eV": 8.11, "resistivity_times_mean_free_path_along_best_axis_1e-16_ohm_m2": 9.82, "resistivity_times_mean_free_path_along_worst_axis_1e-16_ohm_m2": 11.9}, "structure": {"cell": {"a": 4.203, "c": 6.004}, "sites": [["Mg", "1a", 0, 0, 0], ["Cu", "4i", 0, 0.5, 0.2628], ["Zn", "1d", 0.5, 0.5, 0.5], ["Ga", "1b", 0, 0, 0.5], ["Ga", "1c", 0.5, 0.5, 0]], "relaxed_in": "r²SCAN", "starting_structure": "a calculated one from the Open Quantum Materials Database"}, "ground_state": {"method": "r²SCAN", "program": "dft", "energy_above_hull_meV_per_atom": 66, "magnetic_order": "none"}, "notes_on_the_results": {"notes": ["The plasma frequency is 8.11 eV in the ab plane and 7.44 along c, with a root mean square of 7.89. On their own k-mesh, these sums have 0.19 states per eV and atom at the Fermi level.", "The resistivity times λ is 9.82 × 10⁻¹⁶ Ω m² in the ab plane and 11.9 along c, with a harmonic mean of 10.4."]}, "run_times": {"this_property": ["r²SCAN single point with band energies, 2 runs (8 atoms, 400 k-points): 13 s (bands at 75 k-points) and 14 s (bands at 189 k-points) on 4 vCPUs (AMD EPYC).", "r²SCAN single point with band energies, 3 runs (8 atoms, 400 k-points): from 8 s (bands at 450 k-points) to 10 s (bands at 320 k-points) on 16 vCPUs (AMD EPYC), summing to 27 s.", "BoltzTraP2, band interpolation and Boltzmann transport, 3 runs (8 atoms, 5 bands): from 12 s (75 irreducible k-points) to 15 s (450 irreducible k-points) on 4 vCPUs (AMD EPYC), summing to 41 s.", "Together these used 12 vCPU-minutes."]}}